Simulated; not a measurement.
{"formula": "Dy3GaS6", "space_group": "Cmc2_1", "property": "elastic stiffness", "method": {"name": "r²SCAN, from the stresses under strains of about 1% with the atoms relaxed, at 0 K", "program": "our DFT code", "known_error": "In our tests of r²SCAN on semiconductors and insulators without moments, the bulk modulus was typically 6% from the measured one (167 crystals), and the shear modulus 4%, mostly too high (57)."}, "notes": ["The constants are the independent ones, in Voigt's notation, with x along a and y in the plane of a and b.", "The first three moduli are a polycrystal's, as Hill's means of Reuss's and Voigt's bounds, and they give the sound speeds and the Debye temperature. The hydrostatic bulk modulus is a single crystal's, in the limit of zero pressure. The minimum conductivity is Cahill's estimate of what vibrations alone would carry in the same solid fully disordered, at high temperature, and isn't the crystal's.", "An elastically stable crystal can still have unstable vibrations.", "With 4f held in the core, any softening from those electrons' order or their response to a strain is left out. In our tests on 19 such crystals of trivalent lanthanides, eight of them elements, the bulk modulus was typically 4% from the measured one.", "The remaining notes are on the crystal's structure and ground state.", "Dy is calculated as trivalent, with its 4f electrons held in the core, so their moment and levels are left out. Its PAW file is pslibrary's, regenerated with an added f projector that was set by agreement with VASP.", "The gap in r²SCAN is usually too narrow, but the 4f levels that are left out, above all Pr's and Tb's, can really lie inside a wide gap, and make the real one narrower still."], "values": {"bulk_modulus_GPa": 71.4, "shear_modulus_GPa": 33.7, "young_modulus_GPa": 87.4, "poisson_ratio": 0.3, "elastically_stable": true, "elastic_constants_GPa": {"C11": 144, "C12": 38.8, "C13": 45.0, "C22": 119, "C23": 36.3, "C33": 144, "C44": 26.0, "C55": 28.0, "C66": 26.1}, "density_g_per_cm3": 5.47, "hydrostatic_bulk_modulus_GPa": 71.0, "bulk_modulus_bounds_GPa": [71.0, 71.9], "shear_modulus_bounds_GPa": [32.3, 35.1], "universal_anisotropy_index": 0.45, "bulk_over_shear_modulus": 2.12, "young_moduli_along_x_y_z_GPa": [123, 104, 124], "linear_compressibilities_along_x_y_z_per_TPa": [4.06, 5.8, 4.23], "longitudinal_sound_speed_km_per_s": 4.61, "transverse_sound_speed_km_per_s": 2.48, "mean_sound_speed_km_per_s": 2.77, "debye_temperature_K": 291, "minimum_lattice_thermal_conductivity_W_per_m_K": 0.66}, "measured": ["Measured: density 5.58 g/cm³ (orthorhombic, X-ray density)."], "structure": {"cell": {"a": 10.668, "b": 13.246, "c": 6.44}, "sites": [["Dy", "4a", 0, 0.0981, 0], ["Dy", "8b", 0.1847, 0.4005, 0.0896], ["Ga", "4a", 0, 0.2992, 0.626], ["S", "4a", 0, 0.2825, 0.2764], ["S", "4a", 0, 0.4593, 0.7704], ["S", "8b", 0.1626, 0.0303, 0.2937], ["S", "8b", 0.1653, 0.2331, 0.8041]], "relaxed_in": "r²SCAN", "starting_structure": "a calculated one from the Materials Project"}, "ground_state": {"method": "r²SCAN", "program": "our DFT code", "energy_above_hull_meV_per_atom": 0, "magnetic_order_without_4f_moments": "none"}, "run_times": {"this_property": ["Our DFT code, r²SCAN relaxation in a fixed cell for the elastic constants, 7 runs (20 atoms, 48 k-points): from 24 s (3 steps) to 55 s (5 steps) on 16 vCPUs (AMD EPYC), summing to 4.4 min."]}}